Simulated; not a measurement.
{"formula": "Gd2CrN2H2", "space_group": "I4/mmm", "property": "relaxed structure and formation energy", "method": {"name": "r²SCAN", "program": "dft", "known_error": "On magnetic metals in our tests, it missed measured formation enthalpies by 0.08 eV per atom and volumes by 2% on average. Its competing phases and elements may have used any of our builds. Put on one zero, their energies agreed within 0.13 meV per atom in nine of ten, but about one magnetic run in fifty ended in another state."}, "notes": ["A learned potential took the relaxation's first steps, and DFT finished it. No distortion of lower symmetry was looked for, except any that an order of spins or orbitals brings, so the crystal may be unstable against one.", "The hull is built from a list of measured and predicted phases of these elements, in the same method. Most of those were relaxed by a learned potential and then loosely by DFT, which in a few left the potential's cell as it was.", "In our tests the cohesive energies of 22 transition metals missed by 0.4 eV per atom on average, and a compound carries its elements' errors in proportion.", "The states at the Fermi level are averaged over about 0.1 eV.", "The formation energy leaves out zero-point energy, which matters with so much hydrogen.", "Our list of phases has no other structure of this formula, so none was compared.", "r²SCAN can give a metal moments that are too large, or that the real one lacks, and can choose the wrong order."], "caution": "Some of these results are doubtful; see the notes after them.", "values": {"formation_energy_eV_per_atom": -1.126, "energy_above_hull_meV_per_atom": 0, "cohesive_energy_eV_per_atom": 4.81, "band_gap_eV": 0.0, "states_at_fermi_level_per_eV_per_atom": 0.13, "unenhanced_sommerfeld_coefficient_mJ_per_K2_per_mol_of_atoms": 0.31, "density_g_per_cm3": 8.19, "volume_Å3_per_atom": 11.48, "magnetic_order": "antiferromagnetic", "kind_of_order_is_decided_in_this_method": false, "net_moment_μB_per_formula_unit": 0.0, "dimensions_of_bonding": 3, "is_polar": false, "nearest_neighbours_Å": {"Cr–H": 1.78, "Cr–N": 2.06, "Gd–N": 2.32}, "neighbours": {"Gd": "5 N (1 at 2.32 and 4 at 2.52 Å), 4 H at 2.65 Å, 4 Cr at 3.19 Å and 8 Gd (4 at 3.49 and 4 at 3.56 Å)", "Cr": "4 H at 1.78 Å, 2 N at 2.06 Å (N–Cr–N 180°) and 8 Gd at 3.19 Å [CrH₄N₂ octahedron]", "N": "1 Cr at 2.06 Å and 5 Gd (1 at 2.32 and 4 at 2.52 Å)", "H": "2 Cr at 1.78 Å (180° apart) and 4 Gd at 2.65 Å"}, "shortest_distances_of_other_pairs_Å": {"Cr–Cr": 3.56}, "lowest_mixture_of_other_formulas": [{"formula": "Gd2NH3", "space_group": "P-3m1", "share_of_atoms": 0.571, "formation_energy_eV_per_atom": -1.05, "structure_is_from": "our own calculations"}, {"formula": "CrN", "space_group": "Fm-3m", "share_of_atoms": 0.191, "formation_energy_eV_per_atom": -0.862, "structure_is_from": "the Materials Project"}, {"formula": "GdN", "space_group": "Fm-3m", "share_of_atoms": 0.191, "formation_energy_eV_per_atom": -1.779, "structure_is_from": "the Materials Project"}, {"formula": "Cr", "share_of_atoms": 0.048}], "energy_above_that_mixture_meV_per_atom": -23}, "structure": {"cell": {"a": 3.561, "c": 12.68}, "sites": [["Gd", "4e", 0, 0, 0.3454], ["Cr", "2a", 0, 0, 0], ["N", "4e", 0, 0, 0.1624], ["H", "4c", 0, 0.5, 0]], "relaxed_in": "r²SCAN", "before_relaxation": {"source": "a calculated one, made by putting other elements into a structure from the Materials Project or the Crystallography Open Database and relaxing it with the learned potential PET-OMat", "space_group": "I4/mmm", "cell": {"a": 3.575, "c": 12.626}, "sites": [["Gd", "4e", 0, 0, 0.3446], ["Cr", "2a", 0, 0, 0], ["N", "4e", 0, 0, 0.1616], ["H", "4c", 0, 0.5, 0]]}}, "notes_on_the_results": {"notes": ["Through its 5 N and 4 H, Gd shares faces with 5 Gd and 4 Cr, edges with 4 Gd, and corners with 8 Gd and 1 Cr. Through its 2 N and 4 H, Cr shares faces with 8 Gd, and corners with 2 Gd and 4 Cr (Cr–H–Cr 180°).", "The formation energy is relative to ferromagnetic hcp Gd, antiferromagnetic bcc Cr, N₂ molecules and H₂ molecules.", "The magnetic order is undecided, since the lowest states are too close to rank with confidence."]}, "run_times": {"relaxation_and_ground_state": ["r²SCAN single point, 12 runs (spin-polarised): from 6 s (7 atoms, 147 k-points) to 27 s (7 atoms, 1,200 k-points) on 4 vCPUs, summing to 2.9 min.", "r²SCAN single point, 3 runs (14 atoms, spin-polarised): from 11 s (288 k-points, light settings) to 11 s (600 k-points) on 16 vCPUs (Intel Xeon), summing to 33 s.", "r²SCAN relaxation, 4 runs (spin-polarised): from 9 s (7 atoms, 512 k-points, 5 steps) to 19 s (14 atoms, 256 k-points, 7 steps) on 16 vCPUs (Intel Xeon), summing to 52 s.", "r²SCAN single point with band energies (14 atoms, 600 k-points, bands at 149 k-points, spin-polarised): 24 s on 16 vCPUs (Intel Xeon).", "Together these used 40 vCPU-minutes."]}}